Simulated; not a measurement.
{"formula": "Pd8AlGe2", "space_group": "C2/m", "property": "relaxed structure and formation energy", "method": {"name": "r²SCAN", "program": "dft", "known_error": "On alloys and other crystals with few anions or none in our tests, it missed measured formation enthalpies by 0.05 eV per atom and volumes by 1.5% on average. Its competing phases and elements may have used any of our builds. Put on one zero, their energies agreed within 0.13 meV per atom in nine of ten, but about one magnetic run in fifty ended in another state."}, "notes": ["A learned potential took the relaxation's first steps, and DFT finished it. No distortion of lower symmetry was looked for, except any that an order of spins or orbitals brings, so the crystal may be unstable against one.", "The hull is built from a list of measured and predicted phases of these elements, in the same method. Most of those were relaxed by a learned potential and then loosely by DFT, which in a few left the potential's cell as it was.", "In our tests the cohesive energies of 22 transition metals missed by 0.4 eV per atom on average, and a compound carries its elements' errors in proportion.", "The states at the Fermi level are averaged over about 0.1 eV.", "A label such as Pd1 counts that element's sites, in the structure's order.", "The formation energy is relative to fcc Pd (ferromagnetic in r²SCAN, unlike the real metal; the moments lower that metal by about 10 meV per Pd atom), fcc Al and diamond Ge."], "values": {"formation_energy_eV_per_atom": -0.508, "energy_above_hull_meV_per_atom": 37, "cohesive_energy_eV_per_atom": 4.52, "band_gap_eV": 0.0, "states_at_fermi_level_per_eV_per_atom": 0.41, "unenhanced_sommerfeld_coefficient_mJ_per_K2_per_mol_of_atoms": 0.97, "density_g_per_cm3": 10.32, "volume_Å3_per_atom": 14.97, "magnetic_order": "none", "dimensions_of_bonding": 3, "is_polar": false, "nearest_neighbours_Å": {"Pd–Ge": 2.44, "Pd–Al": 2.54}, "neighbours": {"Pd1": "2 Ge at 2.51 Å, 1 Al at 2.62 Å and 9 Pd at 2.75 to 3.21 Å", "Pd2": "3 Ge (1 at 2.44 and 2 at 2.66 Å), 1 Al at 2.56 Å and 8 Pd at 2.80 to 2.92 Å [distorted cuboctahedron]", "Pd3": "3 Ge (1 at 2.46 and 2 at 2.74 Å) and 8 Pd at 2.80 to 3.04 Å", "Pd4": "1 Ge at 2.47 Å, 2 Al at 2.54 Å and 10 Pd at 2.75 to 3.24 Å", "Al": "8 Pd (4 at 2.54, 2 at 2.56 and 2 at 2.62 Å) [distorted cube]", "Ge": "9 Pd at 2.44 to 2.74 Å"}, "shortest_distances_of_other_pairs_Å": {"Ge–Ge": 3.99}, "lowest_mixture_of_other_formulas": [{"formula": "Pd3Ge", "space_group": "Pnma", "share_of_atoms": 0.727, "formation_energy_eV_per_atom": -0.439, "structure_is_by_analogy": true}, {"formula": "Pd2Al", "space_group": "Pnma", "share_of_atoms": 0.273, "formation_energy_eV_per_atom": -0.828, "structure_is_from": "the Materials Project"}], "energy_above_that_mixture_meV_per_atom": 37}, "structure": {"cell": {"a": 14.217, "b": 4.094, "c": 6.066, "beta": 111.08}, "sites": [["Pd", "4i", 0.0944, 0, 0.4595], ["Pd", "4i", 0.1722, 0, 0.9538], ["Pd", "4i", 0.314, 0, 0.7199], ["Pd", "4i", 0.4716, 0, 0.2161], ["Al", "2a", 0, 0, 0], ["Ge", "4i", 0.3189, 0, 0.3194]], "relaxed_in": "r²SCAN", "before_relaxation": {"source": "a calculated one from the Alexandria database", "space_group": "C2/m", "cell": {"a": 14.308, "b": 4.154, "c": 6.09, "beta": 110.93}, "sites": [["Pd", "4i", 0.0948, 0, 0.4578], ["Pd", "4i", 0.1718, 0, 0.9541], ["Pd", "4i", 0.3139, 0, 0.7217], ["Pd", "4i", 0.4721, 0, 0.2167], ["Al", "2a", 0, 0, 0], ["Ge", "4i", 0.3192, 0, 0.3199]]}}, "notes_on_the_results": {"notes": ["Another structure of this formula, one from Alexandria in space group Immm, lies 14 meV per atom below the crystal. That structure has a formation energy of −0.522 eV per atom and 15.0 Å³ per atom, and is listed with 11 atoms in its primitive cell. On its own mesh of k-points, that structure's gap is zero in r²SCAN.", "No lower state came from starting with parallel spins."]}, "run_times": {"relaxation_and_ground_state": ["The learned potential PET-MAD, first guess at the structure, which DFT may not use (11 atoms): 12 s on 4 vCPUs (AMD EPYC).", "r²SCAN single point, 2 runs (11 atoms): 30 s (192 k-points, light settings) and 46 s (72 k-points, spin-polarised) on 4 vCPUs (Intel Xeon).", "r²SCAN single point, 3 runs (11 atoms): from 7 s (192 k-points, spin-polarised, light settings) to 10 s (560 k-points) on 16 vCPUs (AMD EPYC), summing to 26 s.", "r²SCAN relaxation, 2 runs (11 atoms): 15 s (243 k-points, 6 steps) and 17 s (560 k-points, 4 steps) on 16 vCPUs (AMD EPYC).", "r²SCAN single point with band energies (11 atoms, 315 k-points, bands at 431 k-points): 16 s on 16 vCPUs (AMD EPYC).", "Together these used 26 vCPU-minutes."]}}